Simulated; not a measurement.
{"material": "TiZn₂ on InGaAs₂(001)", "family": "metallic compounds on III–V and II–VI semiconductors", "design": {"semiconductor": "InGaAs2", "face": "(001)", "contact": "TiZn2"}, "name": "TiZn₂ on InGaAs₂(001)", "semiconductor": "InGaAs2", "semiconductor_face": "(001)", "contact": "TiZn2", "contact_structure": "relaxed from COD 1527930", "contact_space_group": "P6_3/mmc", "spin": "none, so any magnetic order is left out", "terminating_element": null, "segregated_element": null, "method": "Periodic cells of alternating semiconductor and contact, each with two interfaces and its own orientation of the contact, which takes the strain. The learned potential PET-MAD chose each cell's endings and arrangement. Our DFT code then relaxed all but the semiconductor's middle in r²SCAN (PAW, 480 eV). A barrier joins r²SCAN's Fermi level to the bulk's HSE06 band edges through the electrostatic potential in that middle, with spin–orbit coupling in the valence edge. It and the interface energy are means of the cell's two interfaces. The interface energy is against the bulk semiconductor and the strained contact, whose strain energy is the learned potential's, at the chemical potentials given, which are in the middle of any range that is left free, and against the pure element for any added atoms. That with no reservoir has each cell at the potentials that favour it least, of those that the two crystals allow with the difference between the two mixed elements held as given. A relaxation has settled once its forces are under 0.12 eV/Å and the next step promises under 0.03 eV, or once they are under 0.35 eV/Å and two steps have gained under 0.03 eV.", "check_against_measurements": {"summary": "This method failed its comparison with measurements on such contacts. Against 47 published barriers of cleanly laid contacts on III–V crystals, nearly all pure metals and two on an antimony-covered face, it was 0.30 eV off (root mean square), and 0.19 eV too low on average. The difference between two contacts on one crystal was 0.22 eV off, which is worse than the 0.17 eV of predicting none, though the difference between two semiconductors under one metal did beat that. These compounds, the ordered alloys and interface energies are unchecked. So these values are this method's, and aren't known to be a real contact's.", "properties": {}}, "notes": ["arsenic's chemical potential is against its layers as r²SCAN relaxed them, which lie much further apart than in grey arsenic", "every interface is clean and at 0 K; the search lets the outer 3 to 4 Å of each crystal mix, which for a reactive metal can take up most or all of the contact, as that may be only 11 Å thick", "the search is short and can miss the lowest arrangement, and the barriers have no image lowering or band bending", "the k-mesh is shifted to leave out the zone's centre, so states at a band's very edge aren't sampled; a negative barrier means that the Fermi level lies in the band, and its size is rough", "VASP supplied the band edges' small steps from the k-mesh to the true extrema, and the spin–orbit shift", "the two mixed elements' chemical potentials differ as the energies of formation of InAs and GaAs do, or as nearly as the contact allows", "InGaAs₂ is an ordered crystal, which stands for the alloy with equal parts"], "caution": "Some of these results are doubtful; see the notes after them.", "electron_barrier_eV": -0.21, "hole_barrier_eV": 0.73, "hse06_band_gap_eV": 0.52, "interface_energy_J_per_m2": 0.43, "interface_energy_with_no_reservoir_J_per_m2": 0.88, "values_are": "means over the cells", "cells_without_a_result": 0, "barrier_standard_error_eV": 0.14, "barrier_standard_error_is": "from the 0.14 eV by which such a contact's cells usually scatter", "chemical_potentials_against_the_elements_eV": {"In": -0.36, "Ga": -0.49, "As": -0.36, "Ti": -0.33, "Zn": -0.17}, "cells": [{"contact_face": "(0001)", "contact_strains_percent": [-0.5, -4.2], "area_angstrom2": 103.5, "formula": "As54Ga24In24Ti53Zn84", "electron_barrier_eV": -0.21, "hole_barrier_eV": 0.73, "interface_energy_J_per_m2": 0.43, "k_mesh": [4, 2, 1], "largest_force_eV_per_angstrom": 0.045, "relaxation_settled": true, "thickest_mixed_layer_angstrom": 2.4, "contact_atoms": 137, "contact_atoms_over_3.6_angstrom_from_the_semiconductors": 102, "structure_from_the_learned_potential": {"lattice_angstrom": [[-8.308, 0.0, 0.0], [-4.154, -12.462, 0.0], [2.192, 1.039, 43.513]], "species": ["Zn", "Zn", "Zn", "Zn", "Zn", "Zn", "Zn", "Zn", "Zn", "Zn", "Zn", "Zn", "Zn", "Zn", "Zn", "Ti", "Ti", "Ti", "Ti", "Ti", "Zn", "Zn", "Zn", "Zn", "Zn", "Ti", "Ti", "Ti", "Ti", "Ti", "As", "As", "As", "As", "As", "As", "Ti", "Ti", "In", "In", "In", "In", "In", "In", "As", "As", "As", "As", "As", "As", "Ga", "Ga", "Ga", "Ga", "Ga", "Ga", "As", "As", "As", "As", "As", "As", "In", "In", "In", "In", "In", "In", "As", "As", "As", "As", "As", "As", "Ga", "Ga", "Ga", "Ga", "Ga", "Ga", "As", "As", "As", "As", "As", "As", "In", "In", "In", "In", "In", "In", "As", "As", "As", "As", "As", "As", "Ga", "Ga", "Ga", "Ga", "Ga", "Ga", "As", "As", "As", "As", "As", "As", "In", "In", "In", "In", "In", "In", "As", "As", "As", "As", "As", "As", "Ga", "Ga", "Ga", "Ga", "Ti", "Ga", "Ga", "As", "As", "As", "As", "As", "Ti", "Ti", "Ti", "Ti", "Ti", "As", "Zn", "Zn", "Zn", "Zn", "Ti", "Ti", "Ti", "Ti", "Ti", "Zn", "Zn", "Zn", "Zn", "Zn", "Zn", "Zn", "Zn", "Zn", "Zn", "Zn", "Zn", "Zn", "Zn", "Zn", "Ti", "Ti", "Ti", "Ti", "Ti", "Zn", "Zn", "Zn", "Zn", "Zn", "Ti", "Ti", "Ti", "Ti", "Ti", "Zn", "Zn", "Zn", "Zn", "Zn", "Zn", "Zn", "Zn", "Zn", "Zn", "Zn", "Zn", "Zn", "Zn", "Zn", "Ti", "Ti", "Ti", "Ti", "Ti", "Zn", "Zn", "Zn", "Zn", "Zn", "Ti", "Ti", "Ti", "Ti", "Ti", "Zn", "Zn", "Zn", "Zn", "Zn", "Zn", "Zn", "Zn", "Zn", "Zn", "Zn", "Zn", "Zn", "Zn", "Zn", "Ti", "Ti", "Ti", "Ti", "Ti", "Zn", "Zn", "Zn", "Zn", "Zn", "Ti", "Ti", "Ti", "Ti", "Ti"], "cartesian_positions_angstrom": [[-8.519, -10.041, -15.906], [-8.521, -2.416, -15.906], [-4.358, -2.528, -15.825], [-4.358, -9.93, -15.832], [-4.322, -4.953, -15.811], [-4.321, -7.505, -15.809], [-6.365, -8.722, -15.798], [-6.365, -3.735, -15.798], [-2.184, -6.228, -15.755], [-8.459, -5.021, -15.758], [-8.539, -12.437, -15.748], [-0.232, -0.02, -15.746], [-8.461, -7.438, -15.763], [-2.261, -1.228, -15.717], [-10.569, -11.229, -15.72], [-2.212, -3.716, -14.37], [-10.52, -8.747, -14.372], [-6.348, -6.231, -14.22], [-6.486, -11.241, -14.223], [-6.488, -1.215, -14.226], [-7.857, -8.921, -13.842], [-7.853, -3.533, -13.84], [-3.827, -1.33, -13.661], [-3.824, -11.126, -13.663], [-3.574, -6.228, -13.636], [-4.884, -3.834, -13.303], [-4.881, -8.627, -13.306], [-1.106, -1.147, -13.032], [-8.999, -6.231, -13.07], [-9.417, -11.318, -13.03], [-6.853, -7.652, -12.006], [-6.858, -4.818, -12.008], [-2.43, -3.826, -11.902], [-10.749, -8.64, -11.902], [-7.271, -12.124, -11.869], [-7.269, -0.339, -11.872], [-8.265, -9.648, -11.326], [-8.256, -2.812, -11.323], [-5.264, -2.107, -11.137], [-5.263, -10.365, -11.149], [-10.217, -6.233, -10.42], [-10.433, -10.845, -10.023], [-2.121, -1.615, -10.026], [-6.243, -6.233, -9.79], [-8.08, -10.279, -8.797], [-8.078, -2.177, -8.796], [-3.944, -6.226, -8.69], [-4.278, -1.956, -8.66], [-4.288, -10.497, -8.664], [-8.426, -6.226, -8.456], [-8.339, -8.357, -7.247], [-8.338, -4.098, -7.246], [-4.142, -8.337, -7.312], [-4.141, -4.114, -7.313], [-4.138, 0.124, -7.322], [0.015, -0.114, -7.324], [-10.408, -8.336, -5.913], [-2.1, -4.126, -5.913], [-6.222, -8.315, -5.94], [-6.221, -4.148, -5.94], [-6.219, 0.019, -5.948], [-2.064, -0.017, -5.947], [-10.385, -10.385, -4.323], [-2.077, -6.231, -4.323], [-6.231, -10.385, -4.323], [-6.231, -6.231, -4.323], [-6.231, -2.077, -4.323], [-2.077, -2.077, -4.323], [-8.308, -10.385, -2.726], [-8.308, -6.231, -2.726], [-4.154, -10.385, -2.726], [-4.154, -6.231, -2.726], [-4.154, -2.077, -2.726], [-8.308, -2.077, -2.726], [-8.308, -8.308, -1.363], [-8.308, -4.154, -1.363], [-4.154, -8.308, -1.363], [-4.154, -4.154, -1.363], [-4.154, 0.0, -1.363], [0.0, 0.0, -1.363], [-10.385, -8.308, 0.0], [-2.077, -4.154, 0.0], [-6.231, -8.308, 0.0], [-6.231, -4.154, 0.0], [-6.231, 0.0, 0.0], [-2.077, 0.0, 0.0], [-10.385, -10.385, 1.597], [-2.077, -6.231, 1.597], [-6.231, -10.385, 1.597], [-6.231, -6.231, 1.597], [-6.231, -2.077, 1.597], [-2.077, -2.077, 1.597], [-8.308, -10.385, 3.195], [-8.308, -6.231, 3.195], [-4.154, -10.385, 3.195], [-4.154, -6.231, 3.195], [-4.154, -2.077, 3.195], [-8.308, -2.077, 3.195], [-8.308, -8.308, 4.557], [-8.308, -4.154, 4.557], [-4.154, -8.308, 4.557], [-4.154, -4.154, 4.557], [-4.154, 0.0, 4.557], [0.0, 0.0, 4.557], [-10.391, -8.371, 5.934], [-2.048, -4.186, 5.962], [-6.238, -8.279, 5.895], [-6.249, -4.143, 5.976], [-6.271, 0.014, 5.913], [-2.032, -0.003, 5.948], [-6.254, -10.333, 7.489], [-10.374, -6.304, 7.505], [-6.254, -6.245, 7.531], [-6.327, -2.021, 7.53], [-1.77, -2.098, 7.533], [-10.595, -10.439, 7.578], [-4.053, -2.011, 8.927], [-8.38, -10.702, 8.932], [-4.153, -6.325, 9.111], [-8.319, -6.358, 9.152], [-4.289, -10.019, 9.222], [-8.196, -1.896, 9.519], [-8.336, -8.611, 10.052], [-4.018, -4.143, 10.11], [-5.098, -12.188, 10.058], [-3.418, -0.028, 10.55], [-5.722, -1.677, 10.848], [-4.053, -7.175, 11.421], [-8.332, -5.436, 11.428], [-10.348, -8.676, 11.591], [-6.205, -4.099, 11.621], [-10.877, -12.079, 11.645], [-2.143, -3.731, 11.692], [-6.508, -9.08, 11.71], [-4.182, -10.12, 12.002], [-8.276, -2.384, 12.4], [-4.136, -4.969, 12.99], [-8.335, -7.798, 12.979], [-4.25, -0.228, 13.078], [-1.563, -0.18, 13.218], [-9.669, -10.303, 13.326], [-5.581, -7.501, 13.345], [-5.53, -2.546, 13.426], [-9.76, -5.358, 13.423], [-2.84, -7.701, 13.867], [-6.979, -5.169, 13.893], [-2.746, -2.614, 13.949], [-6.92, -10.26, 13.951], [-7.066, -0.231, 14.02], [-4.894, -8.956, 15.389], [-11.172, -10.167, 15.403], [-7.023, -2.708, 15.418], [-9.041, -3.917, 15.422], [-9.052, -8.913, 15.432], [-4.895, -3.949, 15.448], [-7.003, -7.705, 15.442], [-4.882, -6.381, 15.451], [-2.855, -5.161, 15.478], [-0.736, -1.487, 15.518], [-9.063, -11.456, 15.491], [-9.036, -6.492, 15.486], [-4.888, -11.393, 15.545], [-2.857, -0.206, 15.551], [-4.9, -1.403, 15.544], [-6.994, -0.208, 16.977], [-6.977, -10.179, 16.958], [-2.832, -7.693, 16.94], [-6.983, -5.193, 16.949], [-2.814, -2.693, 16.976], [-5.604, -2.713, 17.515], [-1.45, -0.209, 17.568], [-9.756, -10.164, 17.502], [-5.6, -7.678, 17.49], [-9.753, -5.194, 17.506], [-4.221, -0.203, 18.081], [-4.218, -10.17, 18.039], [-8.372, -7.685, 18.044], [-4.218, -5.191, 18.04], [-8.37, -2.705, 18.047], [-6.307, -1.416, 19.552], [-6.307, -11.376, 19.575], [-10.463, -8.891, 19.543], [-6.307, -6.4, 19.539], [-2.152, -3.91, 19.547], [-10.461, -11.454, 19.55], [-6.306, -8.961, 19.54], [-10.461, -6.474, 19.545], [-6.306, -3.983, 19.55], [-2.151, -1.494, 19.577], [-8.331, -0.203, 19.576], [-8.336, -10.17, 19.55], [-4.182, -7.68, 19.535], [-8.334, -5.192, 19.544], [-4.18, -2.699, 19.556], [-4.22, -0.205, 21.064], [-4.218, -10.173, 21.059], [-8.37, -7.684, 21.051], [-4.216, -5.193, 21.049], [-8.37, -2.703, 21.063], [-5.599, -2.698, 21.593], [-1.446, -0.205, 21.607], [-9.755, -10.173, 21.594], [-5.598, -7.683, 21.584], [-9.752, -5.192, 21.589], [-6.982, -0.207, 22.131], [-6.981, -10.177, 22.129], [-2.824, -7.687, 22.121], [-6.977, -5.194, 22.121], [-2.824, -2.702, 22.13], [-2.865, -0.206, 23.645], [-11.172, -10.173, 23.638], [-7.014, -7.682, 23.628], [-2.857, -5.191, 23.632], [-7.014, -2.698, 23.632], [-4.892, -1.415, 23.633], [-4.893, -11.385, 23.642], [-9.045, -8.894, 23.635], [-4.886, -6.4, 23.619], [-9.039, -3.911, 23.63], [-9.05, -11.459, 23.639], [-4.894, -8.967, 23.629], [-9.042, -6.474, 23.629], [-4.888, -3.985, 23.625], [-0.738, -1.489, 23.643], [-6.985, -0.202, 25.136], [-6.986, -10.182, 25.135], [-2.829, -7.688, 25.124], [-6.965, -5.194, 25.15], [-2.829, -2.699, 25.127], [-5.584, -2.721, 25.665], [-1.442, -0.195, 25.689], [-9.752, -10.186, 25.686], [-5.584, -7.66, 25.662], [-9.732, -5.191, 25.675], [-4.226, -0.195, 26.23], [-4.226, -10.187, 26.23], [-8.372, -7.685, 26.202], [-4.194, -5.192, 26.209], [-8.372, -2.698, 26.204]]}, "structure_relaxed_in_r2scan": {"lattice_angstrom": [[-8.308, 0.0, 0.0], [-4.154, -12.462, 0.0], [2.216, 1.039, 43.561]], "species": ["Zn", "Zn", "Zn", "Zn", "Zn", "Zn", "Zn", "Zn", "Zn", "Zn", "Zn", "Zn", "Zn", "Zn", "Zn", "Ti", "Ti", "Ti", "Ti", "Ti", "Zn", "Zn", "Zn", "Zn", "Zn", "Ti", "Ti", "Ti", "Ti", "Ti", "As", "As", "As", "As", "As", "As", "Ti", "Ti", "In", "In", "In", "In", "In", "In", "As", "As", "As", "As", "As", "As", "Ga", "Ga", "Ga", "Ga", "Ga", "Ga", "As", "As", "As", "As", "As", "As", "In", "In", "In", "In", "In", "In", "As", "As", "As", "As", "As", "As", "Ga", "Ga", "Ga", "Ga", "Ga", "Ga", "As", "As", "As", "As", "As", "As", "In", "In", "In", "In", "In", "In", "As", "As", "As", "As", "As", "As", "Ga", "Ga", "Ga", "Ga", "Ga", "Ga", "As", "As", "As", "As", "As", "As", "In", "In", "In", "In", "In", "In", "As", "As", "As", "As", "As", "As", "Ga", "Ga", "Ga", "Ga", "Ti", "Ga", "Ga", "As", "As", "As", "As", "As", "Ti", "Ti", "Ti", "Ti", "Ti", "As", "Zn", "Zn", "Zn", "Zn", "Ti", "Ti", "Ti", "Ti", "Ti", "Zn", "Zn", "Zn", "Zn", "Zn", "Zn", "Zn", "Zn", "Zn", "Zn", "Zn", "Zn", "Zn", "Zn", "Zn", "Ti", "Ti", "Ti", "Ti", "Ti", "Zn", "Zn", "Zn", "Zn", "Zn", "Ti", "Ti", "Ti", "Ti", "Ti", "Zn", "Zn", "Zn", "Zn", "Zn", "Zn", "Zn", "Zn", "Zn", "Zn", "Zn", "Zn", "Zn", "Zn", "Zn", "Ti", "Ti", "Ti", "Ti", "Ti", "Zn", "Zn", "Zn", "Zn", "Zn", "Ti", "Ti", "Ti", "Ti", "Ti", "Zn", "Zn", "Zn", "Zn", "Zn", "Zn", "Zn", "Zn", "Zn", "Zn", "Zn", "Zn", "Zn", "Zn", "Zn", "Ti", "Ti", "Ti", "Ti", "Ti", "Zn", "Zn", "Zn", "Zn", "Zn", "Ti", "Ti", "Ti", "Ti", "Ti"], "cartesian_positions_angstrom": [[-8.546, -10.037, -15.924], [-8.546, -2.414, -15.924], [-4.388, -2.527, -15.837], [-4.39, -9.927, -15.838], [-4.35, -4.947, -15.806], [-4.348, -7.506, -15.808], [-6.396, -8.715, -15.819], [-6.395, -3.736, -15.817], [-2.214, -6.226, -15.788], [-8.489, -5.019, -15.782], [-8.572, -12.437, -15.743], [-0.264, -0.015, -15.748], [-8.489, -7.434, -15.781], [-2.287, -1.23, -15.713], [-10.595, -11.223, -15.717], [-2.244, -3.734, -14.408], [-10.553, -8.721, -14.409], [-6.382, -6.227, -14.305], [-6.525, -11.237, -14.216], [-6.526, -1.215, -14.219], [-7.884, -8.91, -13.858], [-7.885, -3.541, -13.859], [-3.857, -1.334, -13.674], [-3.853, -11.122, -13.678], [-3.626, -6.228, -13.687], [-4.916, -3.821, -13.271], [-4.916, -8.638, -13.278], [-1.124, -1.143, -13.039], [-9.046, -6.224, -13.049], [-9.429, -11.313, -13.041], [-6.886, -7.619, -12.048], [-6.891, -4.839, -12.053], [-2.422, -3.8, -11.947], [-10.729, -8.662, -11.948], [-7.262, -12.171, -11.864], [-7.262, -0.288, -11.864], [-8.154, -9.698, -11.358], [-8.162, -2.765, -11.358], [-5.236, -2.042, -11.178], [-5.23, -10.421, -11.186], [-10.247, -6.232, -10.436], [-10.384, -10.748, -10.011], [-2.077, -1.71, -10.011], [-6.253, -6.229, -9.816], [-8.019, -10.275, -8.767], [-8.02, -2.186, -8.767], [-3.958, -6.23, -8.669], [-4.272, -1.958, -8.663], [-4.274, -10.502, -8.667], [-8.445, -6.231, -8.462], [-8.335, -8.352, -7.245], [-8.334, -4.109, -7.246], [-4.143, -8.351, -7.316], [-4.141, -4.11, -7.315], [-4.105, 0.123, -7.323], [0.049, -0.121, -7.325], [-10.41, -8.332, -5.908], [-2.099, -4.13, -5.907], [-6.219, -8.312, -5.929], [-6.218, -4.15, -5.929], [-6.193, 0.016, -5.938], [-2.038, -0.015, -5.938], [-10.385, -10.385, -4.323], [-2.077, -6.231, -4.323], [-6.231, -10.385, -4.323], [-6.231, -6.231, -4.323], [-6.231, -2.077, -4.323], [-2.077, -2.077, -4.323], [-8.308, -10.385, -2.726], [-8.308, -6.231, -2.726], [-4.154, -10.385, -2.726], [-4.154, -6.231, -2.726], [-4.154, -2.077, -2.726], [-8.308, -2.077, -2.726], [-8.308, -8.308, -1.363], [-8.308, -4.154, -1.363], [-4.154, -8.308, -1.363], [-4.154, -4.154, -1.363], [-4.154, 0.0, -1.363], [0.0, 0.0, -1.363], [-10.385, -8.308, 0.0], [-2.077, -4.154, 0.0], [-6.231, -8.308, 0.0], [-6.231, -4.154, 0.0], [-6.231, 0.0, 0.0], [-2.077, 0.0, 0.0], [-10.385, -10.385, 1.597], [-2.077, -6.231, 1.597], [-6.231, -10.385, 1.597], [-6.231, -6.231, 1.597], [-6.231, -2.077, 1.597], [-2.077, -2.077, 1.597], [-8.308, -10.385, 3.195], [-8.308, -6.231, 3.195], [-4.154, -10.385, 3.195], [-4.154, -6.231, 3.195], [-4.154, -2.077, 3.195], [-8.308, -2.077, 3.195], [-8.308, -8.308, 4.557], [-8.308, -4.154, 4.557], [-4.154, -8.308, 4.557], [-4.154, -4.154, 4.557], [-4.154, 0.0, 4.557], [0.0, 0.0, 4.557], [-10.386, -8.385, 5.921], [-2.052, -4.187, 5.934], [-6.242, -8.294, 5.887], [-6.246, -4.141, 5.962], [-6.259, 0.016, 5.897], [-2.041, -0.023, 5.927], [-6.268, -10.36, 7.482], [-10.381, -6.303, 7.488], [-6.266, -6.249, 7.526], [-6.289, -2.015, 7.532], [-1.75, -2.117, 7.524], [-10.605, -10.449, 7.59], [-4.019, -2.063, 8.889], [-8.389, -10.693, 8.95], [-4.153, -6.302, 9.087], [-8.336, -6.376, 9.141], [-4.307, -9.978, 9.184], [-8.182, -1.892, 9.444], [-8.348, -8.613, 10.116], [-4.021, -4.155, 10.188], [-5.045, -12.186, 10.048], [-3.351, -0.084, 10.464], [-5.624, -1.674, 10.882], [-3.938, -7.076, 11.42], [-8.315, -5.441, 11.423], [-10.39, -8.718, 11.604], [-6.251, -4.042, 11.651], [-10.887, -12.15, 11.671], [-2.096, -3.698, 11.719], [-6.512, -9.14, 11.756], [-4.205, -10.209, 11.974], [-8.234, -2.225, 12.252], [-4.165, -4.924, 12.988], [-8.344, -7.819, 12.949], [-4.236, -0.18, 13.026], [-1.526, -0.154, 13.276], [-9.672, -10.296, 13.358], [-5.605, -7.458, 13.289], [-5.509, -2.494, 13.42], [-9.827, -5.412, 13.39], [-2.866, -7.716, 13.871], [-7.016, -5.172, 13.888], [-2.726, -2.591, 13.958], [-6.916, -10.241, 14.011], [-7.074, -0.198, 14.077], [-4.906, -8.933, 15.4], [-11.188, -10.15, 15.421], [-7.032, -2.695, 15.412], [-9.045, -3.924, 15.423], [-9.064, -8.892, 15.436], [-4.904, -3.938, 15.44], [-7.013, -7.686, 15.418], [-4.895, -6.369, 15.433], [-2.87, -5.153, 15.473], [-0.742, -1.484, 15.57], [-9.057, -11.444, 15.504], [-9.045, -6.48, 15.467], [-4.893, -11.38, 15.584], [-2.858, -0.202, 15.563], [-4.896, -1.392, 15.54], [-6.989, -0.203, 16.966], [-6.984, -10.169, 16.961], [-2.84, -7.686, 16.936], [-6.983, -5.173, 16.942], [-2.819, -2.685, 16.973], [-5.611, -2.706, 17.516], [-1.461, -0.2, 17.588], [-9.758, -10.154, 17.512], [-5.608, -7.66, 17.485], [-9.757, -5.189, 17.504], [-4.233, -0.2, 18.11], [-4.222, -10.159, 18.067], [-8.379, -7.674, 18.053], [-4.219, -5.179, 18.051], [-8.376, -2.7, 18.075], [-6.315, -1.409, 19.567], [-6.315, -11.37, 19.602], [-10.471, -8.886, 19.559], [-6.312, -6.393, 19.546], [-2.161, -3.907, 19.56], [-10.47, -11.447, 19.567], [-6.316, -8.952, 19.549], [-10.468, -6.467, 19.553], [-6.314, -3.977, 19.558], [-2.162, -1.487, 19.599], [-8.337, -0.198, 19.596], [-8.342, -10.164, 19.57], [-4.188, -7.676, 19.541], [-8.341, -5.187, 19.554], [-4.188, -2.695, 19.565], [-4.228, -0.199, 21.083], [-4.223, -10.163, 21.075], [-8.374, -7.672, 21.056], [-4.22, -5.189, 21.065], [-8.377, -2.699, 21.06], [-5.606, -2.696, 21.609], [-1.452, -0.2, 21.635], [-9.762, -10.165, 21.618], [-5.602, -7.676, 21.598], [-9.755, -5.184, 21.609], [-6.99, -0.194, 22.173], [-6.99, -10.168, 22.159], [-2.831, -7.673, 22.14], [-6.985, -5.182, 22.14], [-2.83, -2.694, 22.148], [-2.869, -0.203, 23.681], [-11.177, -10.166, 23.672], [-7.021, -7.676, 23.648], [-2.864, -5.187, 23.659], [-7.022, -2.694, 23.653], [-4.896, -1.408, 23.653], [-4.894, -11.379, 23.676], [-9.048, -8.885, 23.664], [-4.892, -6.394, 23.639], [-9.042, -3.906, 23.661], [-9.048, -11.451, 23.672], [-4.897, -8.962, 23.649], [-9.043, -6.467, 23.657], [-4.891, -3.979, 23.647], [-0.741, -1.486, 23.672], [-6.978, -0.202, 25.156], [-6.979, -10.169, 25.155], [-2.84, -7.685, 25.149], [-6.975, -5.189, 25.18], [-2.84, -2.688, 25.153], [-5.593, -2.716, 25.688], [-1.441, -0.188, 25.731], [-9.751, -10.182, 25.726], [-5.594, -7.659, 25.685], [-9.749, -5.187, 25.712], [-4.22, -0.185, 26.288], [-4.218, -10.186, 26.285], [-8.376, -7.681, 26.247], [-4.194, -5.186, 26.255], [-8.374, -2.697, 26.245]]}}], "notes_on_the_results": {"notes": ["in cell 1 the two interfaces together are rich in the semiconductor's anions, as the search could choose among a face's endings and add atoms; a real contact with fewer to draw on could have another barrier", "at electron barriers under 0.17 eV the Fermi level is inside r²SCAN's own conduction band, whose electrons may hold the barrier up", "in its cell the two crystals have mixed, so the interface isn't abrupt: the barrier there is that of the mixed layer found, and not of the contact's own crystal and face, and the interface energy includes the heat of that reaction, as far as this thin cell and short search let it go", "the search could add or remove atoms at the chemical potentials given, as if from a reservoir, and the interface energy includes what that gained; had the two crystals been their only source, with pure elements left over or the alloy's proportions shifted, the same cells would give 0.88 J/m², or less if those elements reacted in turn", "along (001) this ordered alloy is a stack of pure planes, and the search tried only three of each face's four endings, so which parent compound's layer meets the contact, and a surplus of up to a plane, may come from that limit or from only a slight preference", "the calculated gap is 0.2 to 0.4 eV narrower than the measured one"]}, "run_times": ["structure search with the learned potential PET-MAD (239 atoms): 1,166 s on 16 vCPUs (AMD EPYC).", "r²SCAN relaxation in our DFT code (239 atoms): 568 s on 60 vCPUs (AMD EPYC).", "r²SCAN single point in our DFT code (239 atoms): 2,989 s on 60 vCPUs (Intel Xeon)."]}